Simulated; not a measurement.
{"title": "Diffusion of Pd through RuAl, by Ru vacancies", "series": ["Guests in RuAl, on the Ru site", "Pd in intermetallic compounds, on a host atom's site"], "method": "Plane-wave PAW DFT in our DFT code, in a neutral periodic cell of the ideal crystal, of fixed size, at 0 K, with no zero-point energy or spin–orbit coupling. The learned potential PET-MAD-S 1.6 proposed starting structures, and gives none of the values. r²SCAN relaxed them with quicker settings: a 2×2×2 k-mesh, a smearing of 0.2 eV, coarser grids, larger cores for a host's late metals, and plane waves that fade out around 390 eV. r²SCAN's energies are single points at those structures, on a 5×5×5 mesh (interpolated from a coarser one) with that cutoff at 450 eV and a search for lower electronic and magnetic states, and are extrapolated from a smearing of 0.1 eV to none. PBEsol, RPBE and optB86b-vdW gave single points on the coarse mesh, with spin only where r²SCAN has moments and with those structures stretched to each one's own lattice, and take r²SCAN's correction for the mesh.", "search": "The potential found 10 forms and tried 50 paths between them. r²SCAN then made 9 relaxations, screened the saddles that could matter by single points, and made 2 climbing-image elastic bands, from bent starts. No saddle's vibrations were calculated. The search allows one vacancy, within 5.4 Å of the guest, and at most one host atom on a wrong site, so it leaves out clusters of vacancies. This is diffusion through the perfect lattice, while in a real film grain boundaries are often much faster.", "definitions": "The migration barrier is the highest saddle of the lowest path found on which the guest can travel without end, over the defect's lowest form. The pair has to travel as a whole, so the vacancy must also get round the guest, or leave it and come back. A binding energy is positive where the two attract. The activation energies are the highest saddle over the lone guest on its site, with and without the cost of making the vacancy, and hold at low temperature while few guests are paired. But where a vacancy costs less than the binding energy, most guests on these sites are paired in equilibrium, so the one with equilibrium vacancies counts from the pair, and equals the migration barrier. Clusters aren't allowed for. A guest that prefers another sort of site has to pay that difference too. A removed host atom goes to a reservoir at either of two limits. Each is where the host meets that pure element (hexagonal close-packed Ru; face-centred cubic Al) or, if that comes first, where the other element's vacancies cost nothing. Each method has its own limits, which are named as in r²SCAN. These are outer bounds, which ignore antisites, the host's other compounds and any that the guest would form. A relaxation volume is by how much the defect would swell a free crystal, and directions are on the conventional cell's three axes.", "known_errors": "Against measurements, the main method's activation energies with equilibrium vacancies, taken at a pure element's chemical potential or midway between the two and not at these records' narrower limits, were 51% off on average (2.25 eV, and at worst 101% too high, for Mo in MoSi₂) for 10 cases in TiC, ZrC, NbC, NiAl, MoSi₂, TiSi₂, CoSi₂ and TiN, and 9 were too high. That misses our mark for the values. The other functionals erred alike. The cell's size and the search's limits explain a part. The rest, which wasn't tested, is probably that real samples are off stoichiometry, and diffuse by clusters of defects or along boundaries. So diffusion in a real film may be many decades faster. The barrier wasn't checked apart from the other terms. In tests, a final mesh 1.6 times as dense moved 9 barriers by 0.01 eV on average (0.4% of their size, and 0.03 eV at most), and 21 vacancies' formation energies by 0.03 eV on average (1.4% of their size, and 0.13 eV at most). Cells of twice the size moved 14 barriers by 0.09 eV on average (3.0% of their size, and 0.39 eV at most), and 12 vacancies' formation energies by 0.07 eV on average (2.3% of their size, and 0.29 eV at most). VASP in our DFT code's place moved 7 barriers by 0.01 eV on average (0.3% of their size, and 0.02 eV at most), and 4 vacancies' formation energies by 0.01 eV on average (0.3% of their size, and 0.02 eV at most). The search can miss a lower path or form. Of 53 routes that a test searched again, twice as hard and with other potentials, 4 ended with a saddle or a resting form over 0.1 eV lower, and 2 with one that much higher, by up to 23% of the barrier. Binding energies are less sure in proportion. The denser mesh moved 7 of them by 0.03 eV on average (9% of their size, and 0.06 eV at most), and the larger cells moved 10 by 0.04 eV (10%, and 0.14 eV at most).", "host": {"name": "RuAl", "structure": "CsCl type", "space_group": "Pm-3m (221)", "r²SCAN lattice constants, Å": [2.983, 2.983, 2.983], "r²SCAN bulk modulus, GPa": 220, "supercell": "108 sites, at least 12.66 Å from their images", "formation energy, eV per atom": {"r²SCAN": -0.71, "PBEsol": -0.63, "RPBE": -0.63, "optB86b-vdW": -0.63}, "r²SCAN mean Bader charges, e": {"Ru": -2.12, "Al": 2.12}, "r²SCAN chemical potentials, in eV from the pure elements'": {"Ru-rich": {"Ru": 0.0, "Al": -1.42}, "Al-rich": {"Ru": -1.42, "Al": 0.0}}}, "values": {"migration barrier, eV": {"r²SCAN": 2.29, "PBEsol": 2.46, "RPBE": 2.19, "optB86b-vdW": 2.27}, "vacancy's formation energy, eV": {"against pure Ru": {"r²SCAN": 1.78, "PBEsol": 1.76, "RPBE": 1.62, "optB86b-vdW": 1.69}, "Ru-rich": {"r²SCAN": 1.78, "PBEsol": 1.76, "RPBE": 1.62, "optB86b-vdW": 1.69}, "Al-rich": {"r²SCAN": 0.35, "PBEsol": 0.51, "RPBE": 0.35, "optB86b-vdW": 0.44}}, "activation energy with equilibrium vacancies, eV": {"Ru-rich": {"r²SCAN": 3.92, "PBEsol": 4.1, "RPBE": 3.67, "optB86b-vdW": 3.84}, "Al-rich": {"r²SCAN": 2.5, "PBEsol": 2.85, "RPBE": 2.4, "optB86b-vdW": 2.59}}, "binding energy of the lowest pair, eV": {"r²SCAN": 0.14, "PBEsol": 0.13, "RPBE": 0.13, "optB86b-vdW": 0.12}, "activation energy at a fixed concentration of vacancies, eV": {"r²SCAN": 2.14, "PBEsol": 2.33, "RPBE": 2.06, "optB86b-vdW": 2.15}, "r²SCAN binding energy of a pair 5.17 Å apart, partly with the quicker settings, eV": 0.04, "the path's highest hop that moves the guest": {"in which": "the guest moves 2.99 Å", "its top over the lowest pair, eV": {"r²SCAN": 1.91, "PBEsol": 2.1, "RPBE": 1.79, "optB86b-vdW": 1.92}}, "directions": "That barrier is for travel in all three dimensions.", "agreement": "r²SCAN, PBEsol, RPBE and optB86b-vdW put the migration barrier from 2.19 to 2.46 eV, a spread of 12% of r²SCAN's value."}, "rates": {"about": "Each is log₁₀ of a rate in s⁻¹, as ν exp(−E/kT) with that functional's energy. ν is 3.4 THz, the frequency in a sine-shaped well of the limiting hop's r²SCAN height, length and mass. That leaves out the entropy and the number of equivalent hops, which can add two or more decades, and an error of 0.1 eV is 0.75 decades at 400 °C.", "one pair's passages over the highest saddle": {"100 °C": {"r²SCAN": -18.4, "PBEsol": -20.7, "RPBE": -17.0, "optB86b-vdW": -18.2}, "400 °C": {"r²SCAN": -4.6, "PBEsol": -5.9, "RPBE": -3.8, "optB86b-vdW": -4.5}, "800 °C": {"r²SCAN": 1.8, "PBEsol": 1.0, "RPBE": 2.3, "optB86b-vdW": 1.9}}}, "the lowest form, in r²SCAN": {"form": "The guest is on a site of Ru, 0.0 Å from its centre. Empty site: Ru (3.0 Å from the guest).", "guest's nearest atoms' distances, Å": {"Al": [2.64, 2.64, 2.64, 2.64, 2.64, 2.64, 2.64, 2.64], "Ru": [2.94, 2.94, 2.94, 2.94, 2.98]}, "guest's Bader charge, e": -1.64, "guest's Bader volume, Å³": 21.6, "guest's moment, μB": 0.0, "relaxation volume, Å³": -0.4, "atoms around the guest (x y z from it, Å)": "Al 1.53 -1.53 1.51; Al -1.53 -1.53 1.51; Al 1.53 1.53 1.51; Al -1.53 1.53 1.51; Al 1.53 -1.53 -1.52; Al -1.53 -1.53 -1.52; Al 1.52 1.53 -1.52; Al -1.53 1.53 -1.52; Ru 2.94 0.00 0.02; Ru -2.94 0.00 0.02; Ru 0.00 -2.94 0.01; Ru 0.00 2.94 0.01; Ru 0.00 0.00 -2.98"}, "the highest saddle, in r²SCAN": {"on a hop in which": "an atom of Ru moves 2.96 Å", "that atom's nearest atoms' distances, Å": {"Al": [2.38, 2.38, 2.38, 2.39]}, "guest's nearest atoms' distances, Å": {"Al": [2.61, 2.61, 2.62, 2.62, 2.66, 2.66, 2.68, 2.68], "Ru": [2.89, 2.96, 2.99, 2.99, 2.99, 3.3]}, "guest's Bader charge, e": -1.55, "guest's Bader volume, Å³": 20.7, "guest's moment, μB": 0.0, "relaxation volume, Å³": 3.2, "atoms around the guest (x y z from it, Å)": "Al 1.49 -1.70 1.29; Al 1.49 1.70 1.30; Al -1.52 -1.52 1.49; Al -1.52 1.52 1.49; Al 1.50 1.54 -1.56; Al 1.50 -1.54 -1.56; Al -1.57 1.51 -1.56; Al -1.57 -1.51 -1.56; Ru 2.89 0.00 0.00; Ru -2.96 0.00 -0.01; Ru -0.02 0.00 -2.99; Ru -0.07 2.99 -0.07; Ru -0.07 -2.99 -0.07; Ru 1.45 0.00 2.97"}, "path": {"about": "Energies here are r²SCAN's with the quicker settings, over form A, which is the lowest with the final ones. These hops can be repeated without end, and each round advances the guest by 1.72 Å along [1 -1 -1] on average.", "forms": {"A": {"energy, eV": 0.0, "form": "The guest is on a site of Ru, 0.0 Å from its centre. Empty site: Ru (3.0 Å from the guest)."}, "B": {"energy, eV": 0.14, "form": "The guest is on a site of Ru, 0.01 Å from its centre. Empty site: Ru (4.2 Å from the guest)."}}, "hops": [{"from": "A", "to": "B", "in which": "an atom of Ru moves 2.96 Å", "top, eV": 2.18}, {"from": "B", "to": "A", "in which": "an atom of Ru moves 2.96 Å", "top, eV": 2.18}, {"from": "A", "to": "A", "in which": "the guest moves 2.99 Å", "top, eV": 1.94}]}, "run_times": ["r²SCAN relaxation of the perfect supercell, in our DFT code (108 atoms): 33 s on 16 vCPUs (AMD EPYC).", "r²SCAN single points at the full cutoff, on the fine mesh with a search for lower electronic states, and on the coarse mesh, in our DFT code, 6 runs (107 to 108 atoms): 848 to 2,670 s each on 16 vCPUs (AMD EPYC, Intel Xeon).", "single points in PBEsol, RPBE, optB86b-vdW, in our DFT code, 4 runs (107 to 108 atoms): 70 to 889 s each on 8 vCPUs (AMD EPYC, Intel Xeon).", "relaxations of a reference crystal or molecule in each functional, in our DFT code, 8 runs (1 to 2 atoms): 5 to 15 s each on 8 vCPUs (AMD EPYC, Intel Xeon).", "a search for forms and paths with the learned potential PET-MAD-S 1.6, which only proposes structures (107 atoms): 686 s on 8 vCPUs (Intel Xeon).", "a stretch of the search for the lowest path, which is many r²SCAN relaxations and elastic bands, in our DFT code (107 atoms): 404 s on 16 vCPUs (AMD EPYC).", "a search for single sites' forms with the learned potential PET-MAD-S 1.6, which only proposes structures, 2 runs (107 to 108 atoms): 47 to 161 s each on 4 vCPUs (AMD EPYC, Intel Xeon).", "r²SCAN relaxations of one site, in our DFT code, 2 runs (107 to 108 atoms): 28 to 70 s each on 8 vCPUs (AMD EPYC)."]}